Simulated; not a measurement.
{"formula": "KCdCrCl6", "space_group": "P-31c", "property": "orbital make-up of the electronic states", "method": {"name": "r²SCAN+U+rVV10 (U = 1 eV on Cr), with Löwdin's projections of the states", "program": "our DFT code", "known_error": "In our tests on eleven compounds of Cr to Ni, VASP's U, which acts on other orbitals than our DFT code's, gave the d states 1 to 9 points more of the valence edge, in one made the lowest empty state another band's, and moved the d states' centre up by up to 0.4 eV and the anion's p down by up to 0.6 in the five where those were compared, while another choice of orbitals often changes a share by 10 to 60% of itself."}, "notes": ["Our DFT code projects the states on free atoms' orbitals, made orthogonal by Löwdin's method, and our own script averages over energy, so counts and shares are approximate.", "A shell's centre is the mean energy of the middle 80% of its filled states, over all its element's atoms, and its marks are the means around their 10% and 90% points. Its count includes its share of the bonds, so a formally empty shell has one too.", "In our tests against measurement (in arXiv:1505.05245 and arXiv:2007.11150), r²SCAN put the d states of Zn and Cd 1.6 to 3.2 eV too high.", "Energies are from the valence-band top, and states are counted down to −17 eV. A shell may have gaps between its marks, so its centre is a mean and needn't be a level. Weight in a distant band can pull a mark far out, and the centre too.", "The U lowers the filled states of the shell that it acts on and raises the empty ones, so these figures depend on its size.", "The shares of the highest filled and the lowest empty state are means over any states that are degenerate with them. Those within 0.3 eV can differ, since a flatter band nearby can outweigh that state.", "The rest of the states lies in shells that aren't named, such as most elements' outer s, or in no orbital, as between the atoms. Most metals' empty p shells aren't projected on, so their neighbours' counts and shares take in part of that weight.", "The remaining notes are on the crystal's structure and ground state.", "In our tests on five chlorides and bromides, the gap in r²SCAN with a U was up to 1.5 eV too narrow.", "r²SCAN+U+rVV10 can choose the wrong magnetic order, or give one to a crystal that really has none."], "structure": {"cell": {"a": 6.506, "c": 13.22}, "sites": [["K", "2b", 0, 0, 0], ["Cd", "2c", "1/3", "2/3", 0.25], ["Cr", "2d", "2/3", "1/3", 0.25], ["Cl", "12i", 0.0302, 0.3823, 0.645]], "relaxed_in": "r²SCAN+U+rVV10 (U = 1 eV on Cr)", "starting_structure": "a calculated one from the Alexandria database"}, "values": {"filled_shells": {"K 3p": {"electrons_per_atom": 6.0, "centre_eV": -11.22, "lower_mark_eV": -11.3, "upper_mark_eV": -11.2}, "Cd 4d": {"electrons_per_atom": 10.0, "centre_eV": -6.44, "lower_mark_eV": -6.6, "upper_mark_eV": -5.9}, "Cr 3d": {"electrons_per_atom": 4.4, "centre_eV": -1.83, "lower_mark_eV": -4.4, "upper_mark_eV": -0.2}, "Cl 3p": {"electrons_per_atom": 5.6, "centre_eV": -1.53, "lower_mark_eV": -3.2, "upper_mark_eV": -0.2}}, "shares_within_0.3_eV_of_the_valence_band_top_percent": {"Cl 3p": 82, "Cr 3d": 15, "Cd 4d": 2, "the rest": 1}, "shares_within_0.3_eV_of_the_conduction_band_bottom_percent": {"Cr 3d": 61, "Cl 3p": 33, "the rest": 6}, "shares_of_the_highest_filled_state_percent": {"Cl 3p": 69, "Cr 3d": 29, "Cd 4d": 1, "the rest": 1}, "shares_of_the_lowest_empty_state_percent": {"Cr 3d": 62, "Cl 3p": 31, "the rest": 7}}, "ground_state": {"method": "r²SCAN+U+rVV10", "program": "our DFT code", "energy_above_hull_meV_per_atom": 26, "magnetic_order": "antiferromagnetic"}, "notes_on_the_results": {"notes": ["The highest energy at which K 3p holds most of the states is −11.16 eV, and the next band begins 4.55 eV above that."]}, "run_times": {"this_property": ["Our DFT code, r²SCAN+U+rVV10 single point with density of states (36 atoms, 36 k-points, 225-point k-mesh for the density of states, spin-polarised): 3.2 min on 16 vCPUs (Intel Xeon)."]}}